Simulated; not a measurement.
{"formula": "AgCuSnTe3", "space_group": "P2_1/m", "property": "band gap", "method": {"name": "HSE06, without phonons or spin–orbit coupling, but for the values that name the coupling", "program": "dft", "known_error": "In our tests HSE06 closed several narrow gaps, of up to 0.3 eV, and an optical one of 0.75 eV. A zero can also be false where the real crystal has a lower symmetry."}, "notes": ["The calculation keeps the crystal's symmetry, so it could miss a gap that needs orbitals or charges to order, or atoms to pair."], "values": {"band_gap_eV": 0.0, "band_gap_with_spin_orbit_eV": 0.0}, "structure": {"cell": {"a": 8.3, "b": 4.295, "c": 8.791, "beta": 85.86}, "sites": [["Ag", "2e", 0.1413, 0.25, 0.3345], ["Cu", "2e", 0.5786, 0.25, 0.9912], ["Sn", "2e", 0.6427, 0.25, 0.3208], ["Te", "2e", 0.0969, 0.25, 0.6611], ["Te", "2e", 0.2484, 0.25, 1.0138], ["Te", "2e", 0.6167, 0.25, 0.6632]], "relaxed_in": "r²SCAN+rVV10", "starting_structure": "a calculated one from the Alexandria database"}, "ground_state": {"method": "r²SCAN+rVV10", "program": "dft", "energy_above_hull_meV_per_atom": 84, "band_gap_eV": 0.0, "band_gap_with_spin_orbit_eV": 0.0, "magnetic_order": "none"}, "notes_on_the_results": {"notes": ["When HSE06 is made self-consistent with spin–orbit coupling, there is still no gap."]}, "run_times": {"this_property": ["HSE06 single point with band energies (12 atoms, 72 k-points, bands at 12 k-points): 18 min on 16 vCPUs (Intel Xeon).", "HSE06 single point (12 atoms, 72 k-points): 2.6 min on 16 vCPUs (AMD EPYC).", "r²SCAN+SOC single point with band energies (12 atoms, 90 k-points, with a search for the band edges over many further k-points): 45 s on 16 vCPUs (AMD EPYC).", "HSE06+SOC single point with band energies (12 atoms, 72 k-points, bands at 3 k-points): 3.7 h on 16 vCPUs (AMD EPYC).", "r²SCAN single point (12 atoms, 36 k-points): 14 s on 4 vCPUs (Intel Xeon Platinum 8488C).", "r²SCAN single point (12 atoms, 300 k-points): 15 s on 16 vCPUs (AMD EPYC).", "r²SCAN single point with band energies (12 atoms, 150 k-points, bands at 222 k-points): 21 s on 16 vCPUs (AMD EPYC).", "Together these used 65 vCPU-hours."]}}